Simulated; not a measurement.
{"formula": "K2Sn(SH)6", "space_group": "R-3", "property": "spin–orbit splittings at the band edges", "method": {"name": "r²SCAN with spin–orbit coupling", "program": "dft", "known_error": "In our tests on 11 semiconductors with no atom heavier than tellurium, r²SCAN's split-off energies were typically 5% under the measured ones (in Carrier and Wei, arXiv:cond-mat/0403409), while its gaps are usually too narrow, and its spin splittings have had only one test against measurement (Sakano et al., arXiv:1205.3005)."}, "notes": ["The bands, and so the gap, were made self-consistent with spin–orbit coupling, with no atom moved.", "The crystal has an inversion, which with time reversal keeps every level twofold, so no band's spins are split.", "Coordinates of k are in the reciprocal axes of the conventional cell.", "The remaining notes are on the crystal's structure and ground state.", "The gap in r²SCAN+rVV10 is typically 20 to 30% too narrow, by our tests."], "structure": {"cell": {"a": 7.689, "c": 16.653}, "sites": [["K", "6c", 0, 0, 0.2686], ["Sn", "3a", 0, 0, 0], ["H", "18f", 0.0046, 0.4461, 0.7969], ["S", "18f", 0.0183, 0.5892, 0.7457]], "relaxed_in": "r²SCAN+rVV10", "starting_structure": "a calculated one, made by putting other elements into a structure from the Materials Project or the Crystallography Open Database and relaxing it with the learned potential PET-OMat"}, "values": {"r²SCAN_gap_without_the_coupling_eV": 2.5, "r²SCAN_gap_with_the_coupling_eV": 2.5, "valence_top_at": "near k = (0.17, 0.04, 0)", "conduction_bottom_at": "Γ", "valence_spin_splitting_meV": 0, "valence_spin_splitting_coefficient_α_eV_Å": 0, "conduction_spin_splitting_meV": 0, "conduction_spin_splitting_coefficient_α_eV_Å": 0}, "ground_state": {"method": "r²SCAN+rVV10", "program": "dft", "energy_above_hull_meV_per_atom": 0, "magnetic_order": "none"}, "notes_on_the_results": {"notes": ["Without the coupling, neither edge is a threefold level that lies clear of the other bands, so no split-off energy is given."]}, "run_times": {"this_property": ["r²SCAN single point, 2 runs (15 atoms): 7 s (50 k-points) and 11 s (162 k-points) on 4 vCPUs (AMD EPYC).", "r²SCAN single point with band energies, 2 runs (15 atoms, 50 k-points): 7 s (bands at 18 k-points) and 12 s (bands at 41 k-points) on 4 vCPUs (AMD EPYC).", "r²SCAN+SOC single point with band energies (15 atoms, 50 k-points, with a search for the band edges over many further k-points): 6 s on 16 vCPUs (AMD EPYC).", "Together these used 4.1 vCPU-minutes."]}}